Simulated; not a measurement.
{"formula": "CaCrO4", "space_group": "Cmcm", "property": "refractive index and optical absorption", "method": {"name": "r²SCAN by independent particles, moved to HSE06's gap, without excitons, local fields, phonons or spin–orbit coupling", "program": "dft", "known_error": "In our tests on 54 crystals with direct gaps over 1.2 eV, it missed the refractive index measured below the gap by 3% on average, while Abbe numbers were about a quarter too high, and absorption near the edge was often only half the measured."}, "notes": ["The chromate ion also absorbs light below this gap, by an excitation within the ion, so the gap is no edge of absorption. The onsets and the Abbe number are then too high, and the index too low.", "The onsets share the error of HSE06's gap. We have no test on chromates, and in our tests on 35 oxides of other early transition metals with wide gaps, HSE06 lay 1.0 eV above the measured edge of absorption on average.", "The remaining notes are on the crystal's structure and ground state.", "In a chromate or an alkali metal's vanadate, the gap in r²SCAN can be too wide, as four were by 15 to 23% in our tests."], "values": {"refractive_index_at_long_wavelengths": 1.95, "electronic_permittivity": 3.82, "refractive_index_at_589_nm": 2.03, "refractive_index_at_589_nm_by_polarisation": {"along a": 2.03, "along b": 2.0, "along c": 2.05}, "birefringence_at_long_wavelengths": 0.047, "birefringence_at_589_nm": 0.05, "abbe_number": 18, "onset_of_direct_absorption_at_1_per_μm_eV": 4.18, "onset_above_band_gap_eV": 0.01, "onset_of_direct_absorption_at_10_per_μm_eV": 4.33, "direct_absorption_at_589_nm_per_μm": 0, "efficiency_of_an_ideal_solar_cell_0.5_μm_thick_by_direct_absorption_percent": 0.0}, "structure": {"cell": {"a": 5.674, "b": 8.735, "c": 7.357}, "sites": [["Ca", "4a", 0, 0, 0], ["Cr", "4c", 0, 0.3657, 0.25], ["O", "8f", 0, 0.2611, 0.0689], ["O", "8g", 0.2416, 0.474, 0.25]], "relaxed_in": "r²SCAN", "starting_structure": "a guess, made by putting other elements into another crystal's structure, and relaxing or resizing it with learned potentials"}, "ground_state": {"method": "r²SCAN", "program": "dft", "energy_above_hull_meV_per_atom": 41, "magnetic_order": "none"}, "notes_on_the_results": {"notes": ["Every transition is moved up by 1.14 eV, which makes the least direct gap 4.18 eV, as in HSE06. That is also its band gap.", "The transition across r²SCAN's least direct gap, at Γ, is weak: its Kane energy 2|p|²/m is 0.61 eV, as a mean over polarisations (1.8 along a, 0.00 along b and 0.00 along c). The first transition at that point whose mean Kane energy is 1 eV or more lies 1.53 eV higher.", "Some polarisation reaches 1 per μm at 4.18 eV, and at 4.36 eV all of them do, a spread of 0.17 eV. By axis, it is first reached at 4.18 eV along a, 4.36 eV along b and 4.25 eV along c.", "Up to 11 eV, the mean ε₂, smoothed by 0.1 eV, has peaks of 7.4 at 4.9 eV, 4.3 at 6.6 eV, 6.0 at 8.2 eV and 3.9 at 9.9 eV.", "The remaining notes are on the crystal's structure and ground state.", "The crystal lies 41 meV per atom above another structure of this formula, a measured one (COD 1010939) in space group I4_1/amd."]}, "run_times": {"this_property": ["HSE06 single point with band energies (12 atoms, 32 k-points, bands at 3 k-points): 14 s on 16 vCPUs (AMD EPYC).", "r²SCAN single point with independent-particle optics (12 atoms, 96 k-points, 48-point k-mesh for the optics, 107 bands, k·p interpolation between the k-points): 48 s on 4 vCPUs (AMD EPYC).", "r²SCAN single point with independent-particle optics (12 atoms, 96 k-points, 1 k-point for the optics, 40 empty bands): 11 s on 4 vCPUs (AMD EPYC).", "Together these used 7.7 vCPU-minutes."]}}